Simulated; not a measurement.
{"formula": "LaCuAlGe2", "space_group": "I-4m2", "property": "electric field gradients and quadrupole couplings", "method": {"name": "r²SCAN", "program": "dft", "known_error": "In our tests on 74 crystals, 83 quadrupole couplings of various elements lay typically 10% from the measured ones, and within 25% four times in five, though small ones can be far off."}, "notes": ["The gradients are for atoms at rest. Vzz is the tensor's principal value of largest size. A coupling is the size of eQVzz/h, for the isotope's tabulated quadrupole moment Q (Stone, IAEA, INDC(NDS)-0833, 2021)."], "caution": "Some of these results are doubtful; see the notes after them.", "values": {"sites": {"La": {"Vzz_1e21_V_per_m2": 4.56, "asymmetry": 0.0, "isotope": "139La", "quadrupole_coupling_size_MHz": 22.7, "highest_NQR_line_MHz": 4.87}, "Cu": {"Vzz_1e21_V_per_m2": -1.23, "asymmetry": 0.0, "Vzz_axis": "along c", "isotope": "63Cu", "quadrupole_coupling_size_MHz": 6.54, "highest_NQR_line_MHz": 3.27}, "Al": {"Vzz_1e21_V_per_m2": -0.27, "asymmetry": 0.0, "isotope": "27Al", "quadrupole_coupling_size_MHz": 0.942, "highest_NQR_line_MHz": 0.282}, "Ge": {"Vzz_1e21_V_per_m2": 10.0, "asymmetry": 0.12, "isotope": "73Ge", "quadrupole_coupling_size_MHz": 47.5, "highest_NQR_line_MHz": 7.9}}}, "structure": {"cell": {"a": 4.123, "c": 11.381}, "sites": [["La", "2a", 0, 0, 0], ["Cu", "2c", 0, 0.5, 0.25], ["Al", "2d", 0, 0.5, 0.75], ["Ge", "4e", 0, 0, 0.3802]], "relaxed_in": "r²SCAN", "starting_structure": "a calculated one from the Alexandria database"}, "ground_state": {"method": "r²SCAN", "program": "dft", "energy_above_hull_meV_per_atom": 54, "magnetic_order": "none"}, "notes_on_the_results": {"notes": ["By Löwdin's projections, Cu's d orbitals hold 9.71 electrons, and dxy + dx²−y² − (dxz + dyz)/2 − dz² is −0.01, with z along the axis of Vzz. These counts move charge from anions to cations, so they compare only between sites with like neighbours, and to about 0.03 electron. A positive imbalance makes Vzz more positive, but uneven p orbitals, which aren't counted, often outweigh it.", "At La, Al and Ge, a coarser mesh of k-points may change the gradient by up to a quarter, or by 0.04 × 10²¹ V/m² where it is small."]}, "run_times": {"this_property": ["r²SCAN single point with electric field gradients, 2 runs (5 atoms): 31 s (1,944 k-points) and 42 s (4,000 k-points) on 4 vCPUs (AMD EPYC).", "r²SCAN single point (5 atoms, 864 k-points): 19 s on 4 vCPUs (AMD EPYC).", "Together these used 6.1 vCPU-minutes."]}}